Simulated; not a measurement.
{"formula": "Y2NiTiO6", "space_group": "R3", "property": "band gap", "method": {"name": "HSE06, without phonons or spin–orbit coupling", "program": "dft", "known_error": "In our tests on 44 magnetic insulators of 3d metals, HSE06 missed the measured gap, mostly an edge of absorption, by 0.7 eV on average, and was usually too wide."}, "notes": ["Whether the gap is direct is judged in the zone of the magnetic cell, which is twice as large as the crystal's primitive cell and folds its bands.", "Excitations within a partly filled d shell can absorb light far below this gap.", "The remaining notes are on the crystal's structure and ground state.", "r²SCAN+U can choose the wrong magnetic order, or give one to a crystal that really has none."], "structure": {"cell": {"a": 5.44, "c": 13.632}, "sites": [["Y", "3a", 0, 0, 0], ["Y", "3a", 0, 0, 0.4985], ["Ni", "3a", 0, 0, 0.7238], ["Ti", "3a", 0, 0, 0.2241], ["O", "9b", 0.0691, 0.7339, 0.2932], ["O", "9b", 0.0758, 0.36, 0.7961]], "relaxed_in": "r²SCAN+U (U = 2.4 eV on Ni and 1.4 eV on Ti)", "starting_structure": "a calculated one from the Alexandria database"}, "values": {"band_gap_eV": 4.64, "gap_type": "indirect", "least_direct_gap_eV": 4.7, "sizes_of_the_largest_moments_within_atomic_spheres_μB": {"Ni": 1.7}}, "ground_state": {"method": "r²SCAN+U", "program": "dft", "energy_above_hull_meV_per_atom": 54, "band_gap_eV": 3.58, "magnetic_order": "antiferromagnetic"}, "run_times": {"this_property": ["HSE06 single point with band energies (20 atoms, 25 k-points, bands at 6 k-points, spin-polarised): 80 s on 16 vCPUs (AMD EPYC)."]}}